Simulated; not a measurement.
{"formula": "MgGa2TeS6", "space_group": "C2/c", "property": "refractive index and optical absorption", "method": {"name": "r²SCAN by independent particles, moved to HSE06's gap, without excitons, local fields, phonons or spin–orbit coupling", "program": "dft", "known_error": "In our tests on 54 crystals with direct gaps over 1.2 eV, it missed the refractive index measured below the gap by 3% on average, while Abbe numbers were about a quarter too high, and absorption near the edge was often only half the measured."}, "notes": ["Local fields, which are strong in a molecule or a molecular ion, would lower the index most along its bonds, and can halve the birefringence. If p, d or f levels of Te form a band edge, spin–orbit coupling mixes them, which can brighten a weak or forbidden transition, though not one that parity forbids.", "The onsets share the error of HSE06's gap. In our tests on 150 semiconductors to which it gave 1 to 4 eV, HSE06 missed the measured gap by 0.3 eV on average, and was up to about 1 eV too narrow in ionic ones.", "Coordinates of k are in the reciprocal axes of the conventional cell.", "The remaining notes are on the crystal's structure and ground state.", "The gap in r²SCAN is typically 20 to 30% too narrow, by our tests."], "caution": "Some of these results are doubtful; see the notes after them.", "structure": {"cell": {"a": 12.417, "b": 10.744, "c": 6.735, "beta": 104.37}, "sites": [["Mg", "4e", 0, 0.0982, 0.25], ["Ga", "8f", 0.196, 0.4077, 0.2444], ["Te", "4e", 0, 0.7362, 0.25], ["S", "8f", 0.1072, 0.0937, 0.6362], ["S", "8f", 0.1368, 0.2206, 0.1112], ["S", "8f", 0.1366, 0.4304, 0.534]], "relaxed_in": "r²SCAN", "starting_structure": "a calculated one from the Alexandria database"}, "values": {"refractive_index_at_long_wavelengths": 2.77, "electronic_permittivity": 7.67, "refractive_index_at_589_nm": 3.13, "refractive_index_at_589_nm_by_polarisation": {"along b": 3.02, "nearly perpendicular to the bc plane": 3.15, "at 6° from c": 3.23}, "birefringence_at_long_wavelengths": 0.163, "birefringence_at_589_nm": 0.215, "abbe_number": null, "onset_of_direct_absorption_at_1_per_μm_eV": 2.4, "onset_above_band_gap_eV": 0.1, "onset_of_direct_absorption_at_10_per_μm_eV": 2.72, "direct_absorption_at_589_nm_per_μm": 0, "efficiency_of_an_ideal_solar_cell_0.5_μm_thick_by_direct_absorption_percent": 14.0}, "ground_state": {"method": "r²SCAN", "program": "dft", "energy_above_hull_meV_per_atom": 72, "magnetic_order": "none"}, "notes_on_the_results": {"notes": ["Every transition is moved up by 0.54 eV, which makes the least direct gap 2.37 eV, as in HSE06. The band gap in HSE06 is 2.30 eV, and without phonons nothing is absorbed between the two.", "The transition across r²SCAN's least direct gap, at the zone-boundary point k = (1, 0, 0), is forbidden or nearly so: its Kane energy 2|p|²/m is under 0.01 eV. The first transition at that point whose mean Kane energy is 1 eV or more lies 0.78 eV higher.", "The polarisations' onsets lie close together: their spread, from where one reaches 1 per μm to where all do, is 0.04 eV.", "Up to 9 eV, the mean ε₂, smoothed by 0.1 eV, has peaks of 14 at 3.7 eV and 7.4 at 7.5 eV.", "The mean index rises by 0.4254 from 656 to 486 nm, for an Abbe number of 5.0, which doesn't count, since the crystal absorbs at or near those wavelengths.", "Sunlight (AM1.5G) offers 9.0 mA/cm² above the band gap of 2.30 eV, of which a film 500 nm thick on a mirror, with no reflection at its front, absorbs 7.6 by direct transitions. With only the radiative loss of a perfect absorber with that gap, a film's efficiency would be 14.0%.", "Spin–orbit coupling, which is left out, narrows the least direct gap by 0.07 eV, and may move the onsets by as much."]}, "run_times": {"this_property": ["HSE06 single point with band energies (20 atoms, 30 k-points, bands at 13 k-points): 46 s on 16 vCPUs (AMD EPYC).", "r²SCAN single point with independent-particle optics (20 atoms, 48 k-points, 12-point k-mesh for the optics, 170 bands, k·p interpolation between the k-points): 1.7 min on 4 vCPUs (AMD EPYC).", "r²SCAN single point with independent-particle optics (20 atoms, 48 k-points, 1 k-point for the optics, 33 empty bands): 32 s on 4 vCPUs (AMD EPYC).", "Together these used 21 vCPU-minutes."]}}